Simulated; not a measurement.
{"formula": "ZrSiSb", "space_group": "P4/nmm", "property": "electric field gradients and quadrupole couplings", "method": {"name": "r²SCAN", "program": "dft", "known_error": "In our tests on 74 crystals, 83 quadrupole couplings of various elements lay typically 10% from the measured ones, and within 25% four times in five, though small ones can be far off."}, "notes": ["The gradients are for atoms at rest. Vzz is the tensor's principal value of largest size. A coupling is the size of eQVzz/h, for the isotope's tabulated quadrupole moment Q (Stone, IAEA, INDC(NDS)-0833, 2021).", "Spin–orbit coupling is left out, which can move the gradients at and beside Sb. In our tests it moved some heavy elements' by next to nothing, and Bi's in Bi₂Se₃ by over half."], "caution": "Some of these results are doubtful; see the notes after them.", "structure": {"origin_choice": 2, "cell": {"a": 3.749, "c": 8.699}, "sites": [["Zr", "2c", 0.25, 0.25, 0.2434], ["Si", "2a", 0.75, 0.25, 0], ["Sb", "2c", 0.25, 0.25, 0.6083]], "relaxed_in": "r²SCAN", "starting_structure": "a calculated one from the Alexandria database"}, "values": {"sites": {"Zr": {"Vzz_1e21_V_per_m2": -1.51, "asymmetry": 0.0, "isotope": "91Zr", "quadrupole_coupling_size_MHz": 6.44, "highest_NQR_line_MHz": 1.93}, "Si": {"Vzz_1e21_V_per_m2": -6.25, "asymmetry": 0.0}, "Sb": {"Vzz_1e21_V_per_m2": 6.77, "asymmetry": 0.0, "Vzz_axis": "along c (towards a neighbouring Zr)", "isotope": "121Sb", "quadrupole_coupling_size_MHz": 88.9, "highest_NQR_line_MHz": 26.7}}}, "ground_state": {"method": "r²SCAN", "program": "dft", "energy_above_hull_meV_per_atom": 21, "magnetic_order": "none"}, "notes_on_the_results": {"notes": ["By Löwdin's projections, Sb's p orbital along the axis of Vzz holds 1.13 electrons, and the two across it 1.16 each on average. These counts move charge from anions to cations, so they compare only between sites with like neighbours, and to about 0.03 electron. In our tests an imbalance of under 0.2 electron followed the gradient poorly.", "At Zr and Si, a coarser mesh of k-points may change the gradient by up to a quarter, or by 0.04 × 10²¹ V/m² where it is small."]}, "run_times": {"this_property": ["r²SCAN single point with electric field gradients (6 atoms, 3,240 k-points): 8 s on 16 vCPUs (AMD EPYC).", "r²SCAN single point with electric field gradients (6 atoms, 1,440 k-points): 16 s on 4 vCPUs (AMD EPYC).", "r²SCAN single point (6 atoms, 726 k-points): 11 s on 4 vCPUs (AMD EPYC).", "Together these used 3.9 vCPU-minutes."]}}